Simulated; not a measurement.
{"formula": "Ba2CrN3", "space_group": "P-1", "property": "vacancy", "of": {"defect": "Cr vacancy", "charge": 0}, "method": {"name": "r²SCAN supercell, relaxed in a fixed cell", "program": "dft", "known_error": "In 25 pure metals the vacancy's energy was 0.3 eV from the measured one on average and up to 1.1 eV off, and five vacancies other than O's in compounds with a gap were 0.2 to 1.1 eV too low; no alloy or metallic compound was checked, and of magnetic compounds only two oxides, whose O vacancies were 0.3 and 0.9 eV too high."}, "notes": ["It is in a supercell of 60 atoms that repeats every 10.0 Å.", "In the compound the chemical potential of Cr is at most its element's, and wherever it is lower, the vacancy costs less by as much.", "Only the neutral defect was calculated, though in a crystal with a gap a charged one may cost less."], "caution": "Some of these results are doubtful; see the notes after them.", "values": {"formation_energy_with_its_atom_put_in_its_element_eV": 4.56, "the_same_with_no_atom_moved_eV": 9.77, "element_as": "antiferromagnetic bcc Cr (space group Im-3m)", "change_of_net_moment_muB": 2.0}, "structure": {"cell": {"a": 5.988, "b": 6.256, "c": 7.027, "alpha": 72.79, "beta": 67.5, "gamma": 63.74}, "sites": [["Ba", "2i", 0.0834, 0.1829, 0.1681], ["Ba", "2i", 0.34, 0.5591, 0.3065], ["Cr", "2i", 0.3671, 0.056, 0.6759], ["N", "2i", 0.1422, 0.3383, 0.732], ["N", "2i", 0.3169, 0.9221, 0.4968], ["N", "2i", 0.4046, 0.8493, 0.8932]], "relaxed_in": "r²SCAN", "starting_structure": "a guess, made by putting other elements into another crystal's structure, and relaxing or resizing it with learned potentials"}, "ground_state": {"method": "r²SCAN", "program": "dft", "energy_above_hull_meV_per_atom": 0, "magnetic_order": "none"}, "notes_on_the_results": {"notes": ["Those differ slightly, which adds to the error of any difference between the runs, and can by itself fail a check.", "Relaxing moves the nearest atoms: 4 N by between 0.36 Å inwards and 0.35 Å outwards. That counts only the distance from the site, and the whole move is up to 2.20 Å. The distances that shorten by 0.4 Å or more, to under 3.6 Å, are 1 N–N from 2.86 to 1.24 Å, 1 Ba–N from 4.76 to 2.86 Å, 1 Ba–N from 3.89 to 2.97 Å, 1 Ba–N from 3.86 to 3.35 Å, 1 Ba–N from 5.07 to 3.46 Å and 1 N–N from 4.16 to 3.24 Å.", "The crystal's gap in r²SCAN is 0.76 eV, and the vacancy leaves 1.0 electrons in it, about 0.2 eV above the valence band.", "A learned potential (PET-OMat) gave DFT its first guess. It also pushed the atoms around this vacancy to look for other minima, and the lowest that it reached in that way led DFT to the form that counts. Such a search can miss a still lower one. Eight further starting structures for DFT had a new bond between two of the vacancy's anions, or one anion moved into the empty site. Those gave no clearly lower form. Also relaxed: the same site from a starting structure with bonded anions, 0.47 eV higher (its largest move is N's 1.80 Å, its shortest new contact is N–N at 1.21 Å and its highest filled level lies about 0.3 eV above the valence band); the same site from a starting structure with an anion in the empty site, 0.99 eV higher (its largest move is N's 2.07 Å and its shortest new contact is N–N at 1.30 Å); the same site from a starting structure with an anion in the empty site, 1.17 eV higher (its largest move is N's 1.88 Å, its shortest new contact is N–N at 1.38 Å and its highest filled level lies about 0.5 eV above the valence band); the same site from a starting structure with bonded anions, 1.19 eV higher; the same site from a starting structure with an anion in the empty site, 1.22 eV higher; the same site from a starting structure with bonded anions, 1.73 eV higher; the same site from the undistorted crystal, 2.04 eV higher; the same site from a starting structure with an anion in the empty site, 3.14 eV higher; the same site from a starting structure with bonded anions, 3.97 eV higher.", "The remaining notes are on the crystal's structure and ground state.", "Learned potentials relaxed some other structures of this formula and put them higher, and DFT didn't calculate them, so one may still be lower.", "At its size, the gap in r²SCAN is typically 20 to 40% too narrow, by our tests, and can be under half the real one."]}, "run_times": {"this_property": ["The learned potential PET-OMat, relaxations of a supercell with a vacancy (59 atoms, 1 defect position): 63 s on 16 vCPUs (AMD EPYC).", "r²SCAN relaxation in a fixed cell, 16 runs (12 k-points): from 23 s (60 atoms, 6 steps) to 3.0 min (59 atoms, spin-polarised, 17 steps) on 16 vCPUs (AMD EPYC), summing to 17 min.", "r²SCAN single point, 25 runs: from 7 s (12 atoms, 240 k-points) to 2.0 min (59 atoms, 12 k-points, spin-polarised) on 16 vCPUs (AMD EPYC), summing to 18 min.", "r²SCAN single point (12 atoms, 60 k-points): 5 s on 4 vCPUs (AMD EPYC).", "r²SCAN single point, 2 runs (59 atoms, 12 k-points, spin-polarised): 2.9 to 3.8 min each on 16 vCPUs (AMD EPYC).", "Together these used 12 vCPU-hours.", "Its runs, timed or not, include those on the perfect crystal, but not any shared ones behind its element's energy."]}}